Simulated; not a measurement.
{"formula": "Fe(SO4)(OH)", "space_group": "C2/c", "property": "relaxed structure and formation energy", "method": {"name": "r²SCAN+U (U = 2.5 eV on Fe)", "program": "dft", "known_error": "On oxides and halides with a U in our tests, it missed measured formation enthalpies by 0.03 eV per atom and volumes by 1% on average. Its competing phases and elements may have used any of our builds. Put on one zero, their energies agreed within 0.13 meV per atom in nine of ten, but about one magnetic run in fifty ended in another state."}, "notes": ["The hull is built from a list of measured and predicted phases of these elements, in the same method. Most of those were relaxed by a learned potential and then loosely by DFT, which in a few left the potential's cell as it was.", "The energies of the metals with a U, and of O₂, F₂ and Cl₂, each have a shift that is fitted to measured formation enthalpies.", "A label such as O1 counts that element's sites, in the structure's order.", "The formation energy is relative to Fe's fitted energy, H₂ molecules, orthorhombic S₈ and O₂'s fitted energy.", "Our list of phases has no other structure of this formula, so none was compared.", "Its gap is called direct or indirect in the zone of the magnetic cell, which is twice as large as the crystal's primitive cell and folds its bands.", "In our tests on oxides, the gap in r²SCAN with a U missed measured ones by 0.5 eV on average, and was about as often too wide as too narrow.", "r²SCAN+U can choose the wrong magnetic order, or give one to a crystal that really has none."], "caution": "Some of these results are doubtful; see the notes after them.", "structure": {"cell": {"a": 7.431, "b": 7.178, "c": 7.372, "beta": 119.78}, "sites": [["Fe", "4a", 0, 0, 0], ["H", "4e", 0, 0.2289, 0.25], ["S", "4e", 0, 0.6166, 0.25], ["O", "4e", 0, 0.0938, 0.25], ["O", "8f", 0.0026, 0.2657, 0.9159], ["O", "8f", 0.1818, 0.4929, 0.3398]], "relaxed_in": "r²SCAN+U (U = 2.5 eV on Fe)", "before_relaxation": {"source": "a calculated one from the Open Quantum Materials Database", "space_group": "C2/c", "cell": {"a": 7.361, "b": 7.072, "c": 7.298, "beta": 119.59}, "sites": [["Fe", "4a", 0, 0, 0], ["H", "4e", 0, 0.2372, 0.25], ["S", "4e", 0, 0.6114, 0.25], ["O", "4e", 0, 0.0982, 0.25], ["O", "8f", 0.0055, 0.269, 0.9192], ["O", "8f", 0.1827, 0.4843, 0.3382]]}}, "values": {"formation_energy_eV_per_atom": -1.539, "energy_above_hull_meV_per_atom": 0, "band_gap_eV": 2.71, "gap_is_direct": false, "least_direct_gap_eV": 2.76, "density_g_per_cm3": 3.29, "volume_Å3_per_atom": 10.66, "magnetic_order": "antiferromagnetic", "kind_of_order_is_decided_in_this_method": true, "net_moment_μB_per_formula_unit": 0.0, "dimensions_of_bonding": 3, "is_polar": false, "nearest_neighbours_Å": {"H–O": 0.97, "S–O": 1.47, "Fe–O": 1.96}, "neighbours": {"Fe": "6 O (2 at 1.96, 2 at 2.01 and 2 at 2.05 Å) [FeO₆ octahedron]", "H": "1 O at 0.97 Å, facing 2 O at 2.23 Å (O–H···O 148°)", "S": "4 O (2 at 1.47 and 2 at 1.48 Å)", "O1": "1 H at 0.97 Å and 2 Fe at 1.96 Å (Fe–O–Fe 140°)", "O2": "1 S at 1.48 Å and 1 Fe at 2.01 Å (S–O–Fe 143°)", "O3": "1 S at 1.47 Å and 1 Fe at 2.05 Å (S–O–Fe 141°)"}, "shortest_distances_of_other_pairs_Å": {"Fe–Fe": 3.69}, "lowest_mixture_of_other_formulas": [{"formula": "Fe2(SO4)3", "space_group": "R-3", "share_of_atoms": 0.58, "formation_energy_eV_per_atom": -1.604, "structure_is_from": "the Materials Project"}, {"formula": "Fe3H9S2O15", "space_group": "P1", "share_of_atoms": 0.33, "formation_energy_eV_per_atom": -1.397, "structure_is_from": "the Materials Project"}, {"formula": "FeO(OH)", "space_group": "Pnma", "share_of_atoms": 0.091, "formation_energy_eV_per_atom": -1.488, "structure_is_from": "the Materials Project"}], "energy_above_that_mixture_meV_per_atom": -14}, "notes_on_the_results": {"notes": ["DFT reaches this structure both by itself and after a learned potential has taken the relaxation's first steps. Its relaxation looked for no distortion of lower symmetry, except any that an order of spins or orbitals brings. A separate calculation of its harmonic phonons, in the same method, gave an imaginary mode. That may mean that the crystal would distort at 0 K, but in a metal or a magnet it can also be only an error of that calculation. These values are for the structure as given.", "Through its 6 O, Fe shares corners with 2 Fe (Fe–O–Fe 140°) and 4 S. Through its 4 O, S shares corners with 4 Fe.", "The relaxed crystal is itself among the listed phases, one from OQMD.", "Occupations of the d shells' natural orbitals, out of 1 for each spin, with U = 2.5 eV on Fe: Fe, majority 1.00, 0.99 × 4 and minority 0.26, 0.19, 0.12, 0.08, 0.05."]}, "run_times": {"relaxation_and_ground_state": ["r²SCAN+U single point, 11 runs (16 atoms): from 7 s (63 k-points, light settings) to 15 s (60 k-points, spin-polarised) on 4 vCPUs (AMD EPYC), summing to 2.2 min.", "r²SCAN+U single point, 12 runs (spin-polarised): from 5 s (16 atoms, 63 k-points, light settings) to 17 s (32 atoms, 120 k-points) on 16 vCPUs (AMD EPYC), summing to 2.0 min.", "r²SCAN+U relaxation, 3 runs (spin-polarised): from 8 s (16 atoms, 36 k-points, 6 steps) to 14 s (32 atoms, 36 k-points, 6 steps) on 16 vCPUs (AMD EPYC), summing to 33 s.", "r²SCAN+U single point with band energies, 2 runs (32 atoms, 120 k-points, spin-polarised): 23 s (bands at 17 k-points) and 35 s (bands at 75 k-points) on 16 vCPUs (AMD EPYC).", "Together these used 65 vCPU-minutes."]}}